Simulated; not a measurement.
{"formula": "Sr2Ag7Al12", "space_group": "P-6", "property": "electric field gradients and quadrupole couplings", "method": {"name": "r²SCAN", "program": "dft", "known_error": "In our tests on 74 crystals, 83 quadrupole couplings of various elements lay typically 10% from the measured ones, and within 25% four times in five, though small ones can be far off."}, "notes": ["The gradients are for atoms at rest. Vzz is the tensor's principal value of largest size. A coupling is the size of eQVzz/h, for the isotope's tabulated quadrupole moment Q (Stone, IAEA, INDC(NDS)-0833, 2021). A site's number counts its element's sites in the structure's order."], "caution": "Some of these results are doubtful; see the notes after them.", "values": {"sites": {"Sr1": {"Vzz_1e21_V_per_m2": -1.33, "asymmetry": 0.0, "isotope": "87Sr", "quadrupole_coupling_size_MHz": 9.79, "highest_NQR_line_MHz": 1.63}, "Sr2": {"Vzz_1e21_V_per_m2": -3.36, "asymmetry": 0.0, "isotope": "87Sr", "quadrupole_coupling_size_MHz": 24.8, "highest_NQR_line_MHz": 4.13}, "Ag1": {"Vzz_1e21_V_per_m2": null}, "Ag2": {"Vzz_1e21_V_per_m2": 4.79, "asymmetry": 0.87}, "Ag3": {"Vzz_1e21_V_per_m2": 5.07, "asymmetry": 0.26}, "Al1": {"Vzz_1e21_V_per_m2": -1.1, "asymmetry": 0.59, "Vzz_axis": "at right angles to c", "isotope": "27Al", "quadrupole_coupling_size_MHz": 3.9, "highest_NQR_line_MHz": 1.1}, "Al2": {"Vzz_1e21_V_per_m2": 1.19, "asymmetry": 0.38, "Vzz_axis": "at right angles to c", "isotope": "27Al", "quadrupole_coupling_size_MHz": 4.22, "highest_NQR_line_MHz": 1.23}, "Al3": {"Vzz_1e21_V_per_m2": -0.71, "asymmetry": 0.43, "Vzz_axis": "at right angles to c (towards a neighbouring Al)", "isotope": "27Al", "quadrupole_coupling_size_MHz": 2.51, "highest_NQR_line_MHz": 0.728}, "Al4": {"Vzz_1e21_V_per_m2": 1.06, "asymmetry": 0.66, "Vzz_axis": "at right angles to c", "isotope": "27Al", "quadrupole_coupling_size_MHz": 3.75, "highest_NQR_line_MHz": 1.05}}}, "structure": {"cell": {"a": 10.387, "c": 4.267}, "sites": [["Sr", "1a", 0, 0, 0], ["Sr", "1d", "1/3", "2/3", 0.5], ["Ag", "1e", "2/3", "1/3", 0], ["Ag", "3j", 0.0411, 0.4561, 0], ["Ag", "3k", 0.251, 0.2349, 0.5], ["Al", "3j", 0.131, 0.7487, 0], ["Al", "3j", 0.3754, 0.1955, 0], ["Al", "3k", 0.0244, 0.2826, 0.5], ["Al", "3k", 0.55, 0.4186, 0.5]], "relaxed_in": "r²SCAN", "starting_structure": "a calculated one from the Alexandria database"}, "ground_state": {"method": "r²SCAN", "program": "dft", "energy_above_hull_meV_per_atom": 57, "magnetic_order": "none"}, "notes_on_the_results": {"notes": ["In 10²¹ V/m², Vzz comes out as −0.53 (asymmetry 0.00) at Ag1. That isn't given as a value, since it changes much with the k-points.", "By Löwdin's projections, Al1's p orbital along the axis of Vzz holds 0.86 electrons, and the two across it 0.75 each on average; Al2's p orbital along the axis of Vzz holds 0.73 electrons, and the two across it 0.81 each on average; Al4's p orbital along the axis of Vzz holds 0.72 electrons, and the two across it 0.76 each on average. These counts move charge from anions to cations, so they compare only between sites with like neighbours, and to about 0.03 electron. In our tests an imbalance of under 0.2 electron followed the gradient poorly.", "At Sr1, Sr2, Ag2 and Ag3, a coarser mesh of k-points may change the gradient by up to a quarter, or by 0.04 × 10²¹ V/m² where it is small.", "Where the asymmetry is near 1, Vzz's sign and axis say little."]}, "run_times": {"this_property": ["r²SCAN single point with electric field gradients, 2 runs (21 atoms): 26 s (300 k-points) and 31 s (540 k-points) on 16 vCPUs (Intel Xeon).", "r²SCAN single point (21 atoms, 300 k-points): 29 s on 16 vCPUs (Intel Xeon).", "Together these used 23 vCPU-minutes."]}}